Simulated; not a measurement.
{"formula": "Cu2AsO4", "space_group": "P-1", "property": "Bader charges", "method": {"name": "r²SCAN+U (U = 3 eV on Cu), with Bader's analysis of the density", "program": "our DFT code", "known_error": "In our tests on over 100 crystals, our DFT code's and VASP's mean charges of an element differed by 0.01 e in the median, and by about 0.3 e at most, in perchlorates, where our DFT code's match a calculation with all the electrons."}, "notes": ["Sites are numbered by element in the order of the structure's list, and are given only where an element's atoms differ by 0.05 e or more.", "A Bader charge is not an oxidation state: in a salt it's usually smaller, and in an alloy it also counts how the atoms share the space.", "Our own script averages the atoms' charges, and gives any maximum of the density on a bond between two like atoms of a non-metal or metalloid to those atoms.", "The remaining notes are on the crystal's structure and ground state.", "In our tests on ten oxides and oxychlorides of divalent Cu, the gap in r²SCAN with a U missed measured ones by 0.4 eV on average, and was from 1.0 too narrow to 0.4 too wide.", "r²SCAN+U can choose the wrong magnetic order, or give one to a crystal that really has none."], "caution": "The crystal's structure or ground state is in some doubt; see the notes after the results.", "values": {"mean_charges_e": {"Cu": 0.98, "As": 2.82, "O": -1.2}, "charges_of_unlike_sites_e": {"Cu1": 1.27, "Cu2": 1.31, "Cu3": 0.67, "Cu4": 0.69}, "mean_basin_volumes_Å3": {"Cu": 12.9, "As": 7.5, "O": 13.7}}, "structure": {"cell": {"a": 6.138, "b": 6.31, "c": 9.636, "alpha": 74.97, "beta": 84.39, "gamma": 78.72}, "sites": [["Cu", "2i", 0.0159, 0.118, 0.2305], ["Cu", "2i", 0.1927, 0.3497, 0.4397], ["Cu", "2i", 0.4505, 0.6088, 0.8665], ["Cu", "2i", 0.4516, 0.1608, 0.8588], ["As", "2i", 0.1069, 0.7049, 0.1149], ["As", "2i", 0.2922, 0.8038, 0.4953], ["O", "2i", 0.1188, 0.6527, 0.4529], ["O", "2i", 0.152, 0.2422, 0.8211], ["O", "2i", 0.146, 0.7016, 0.9378], ["O", "2i", 0.1886, 0.0686, 0.398], ["O", "2i", 0.2339, 0.9154, 0.1364], ["O", "2i", 0.2456, 0.4542, 0.2062], ["O", "2i", 0.2658, 0.7907, 0.6727], ["O", "2i", 0.4475, 0.2648, 0.5645]], "relaxed_in": "r²SCAN+U (U = 3 eV on Cu)", "starting_structure": "a guess, made by putting other elements into another crystal's structure, and relaxing or resizing it with learned potentials"}, "ground_state": {"method": "r²SCAN+U", "program": "our DFT code", "energy_above_hull_meV_per_atom": 27, "magnetic_order": "antiferromagnetic"}, "notes_on_the_results": {"notes": ["The remaining notes are on the crystal's structure and ground state.", "The crystal's relaxation moved far from the starting structure."]}, "run_times": {"this_property": ["Our DFT code, r²SCAN+U single point with Bader charges (56 atoms, 60 k-points, spin-polarised): 7.2 min on 16 vCPUs (AMD EPYC)."]}}